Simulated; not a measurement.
{"formula": "Ba3Ta4O12", "space_group": "Im-3m", "property": "surface energy and work function", "of": {"face": "(1 0 0)", "terminations": ["Ba3O4, with Ta4O8 at 2.02 Å beneath it as cut", "Ta4O8, with Ba3O4 at 2.02 Å beneath it as cut"]}, "method": {"name": "r²SCAN on a slab", "program": "dft", "known_error": "In our r²SCAN tests, work functions were 0.2 eV too low on average and up to 0.7 (37 faces of 16 crystals), and five elements' mean surface energies within 21% of measurement; compounds' are untested."}, "notes": ["The surface stress is rough: in our test on one face of a metal, it went from 0.8 to 1.9 N/m with the mesh and the thickness.", "The cut breaks 18.3 Ba–O (2.82 to 2.86 Å) and 6.1 Ta–O (2.02 Å) bonds per nm², for the two new faces together.", "The slab's two sides differ, so its energy and stress are their means, and any pair of numbers is in the order of the terminations.", "The slab is bare and stoichiometric. A learned potential (PET-OMat) chose its cut and starting positions, from which r²SCAN relaxed it, with its middle held. A reconstruction may have been missed, and no other thickness was tried.", "The values leave out spin–orbit coupling."], "caution": "Some of these results are doubtful; see the notes after them.", "structure": {"cell": {"a": 8.09}, "sites": [["Ba", "6b", 0, 0.5, 0.5], ["Ta", "8c", 0.25, 0.25, 0.25], ["O", "24h", 0, 0.2538, 0.2538]], "relaxed_in": "r²SCAN", "starting_structure": "a calculated one from the Alexandria database", "slab": {"atoms": 57, "thickness_A": 12.1, "surface_cell": {"a": 8.09, "b": 8.09, "gamma": 90.0}}}, "values": {"mean_surface_energy_J_per_m2": 1.15, "work_function_eV": null, "mean_tensile_surface_stress_averaged_over_directions_N_per_m": 2.4, "outer_atoms_move_out_from_slab_middle_A": [{"Ba": -0.03, "O": -0.07}, {"O": 0.04, "Ta": -0.09}]}, "ground_state": {"method": "r²SCAN", "program": "dft", "energy_above_hull_meV_per_atom": 26, "magnetic_order": "none"}, "notes_on_the_results": {"notes": ["The slab holds its electrons so weakly that some spill across the vacuum. So its levels are unreliable, and aren't given as values."]}, "run_times": {"this_property": ["The learned potential PET-OMat, first guess at the structure, which DFT may not use (19 atoms): 8 s on 4 vCPUs (AMD EPYC).", "The learned potential PET-OMat, screening and relaxations of candidate slabs, 4 runs: from 65 s (at most 112 atoms, 1 face) to 3.4 min (at most 200 atoms, 2 faces) on 16 vCPUs (AMD EPYC), summing to 8.9 min.", "r²SCAN relaxation in a fixed cell, 2 runs (cell with vacuum): 55 s (57 atoms, 25 k-points, 5 steps) and 2.7 min (76 atoms, 15 k-points, 8 steps) on 16 vCPUs (AMD EPYC).", "r²SCAN single point, 2 runs: 24 s (19 atoms, 833 k-points) and 25 s (57 atoms, 49 k-points, cell with vacuum) on 16 vCPUs (AMD EPYC).", "r²SCAN single point (76 atoms, 35 k-points, cell with vacuum): 9 s on one H100 GPU.", "r²SCAN single point (19 atoms, 910 k-points): 3.6 min on 4 vCPUs (Intel Xeon Platinum 8488C).", "r²SCAN relaxation in a fixed cell, 2 runs (cell with vacuum): 1.7 min (38 atoms, 36 k-points, 8 steps) and 3.5 min (76 atoms, 15 k-points, 7 steps) on 16 vCPUs (Intel Xeon).", "r²SCAN single point, 4 runs: from 20 s (19 atoms, 768 k-points) to 4.1 min (76 atoms, 49 k-points, cell with vacuum) on 16 vCPUs, summing to 8.6 min.", "r²SCAN single point with band energies (38 atoms, 64 k-points, bands at 20 k-points, cell with vacuum): 59 s on 16 vCPUs (AMD EPYC).", "Together these used 7.7 vCPU-hours and 9 s of an H100.", "These runs were for 4 cuts of its faces together."]}}